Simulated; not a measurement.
{"formula": "GdAlO3", "space_group": "Imma", "property": "refractive index and optical absorption", "method": {"name": "r²SCAN by independent particles, moved to HSE06's gap, without excitons, local fields, phonons or spin–orbit coupling", "program": "our DFT code", "known_error": "We have no test on magnets, and in our tests on 54 other crystals with direct gaps over 1.2 eV, it missed the refractive index measured below the gap by 3% on average."}, "notes": ["In a magnet one shift for all transitions is crude, and those within an ion's own shell, which colour many such crystals, are missing. r²SCAN misplaces the f levels of Gd, so the transitions from or to them are unreliable.", "Coordinates of k are in the reciprocal axes of the conventional cell.", "The remaining notes are on the crystal's structure and ground state.", "The gap in r²SCAN is typically 20 to 30% too narrow, by our tests.", "r²SCAN can choose the wrong magnetic order, or give one to a crystal that really has none."], "values": {"refractive_index_at_long_wavelengths": 1.97, "electronic_permittivity": 3.9, "refractive_index_at_589_nm": 2.0, "refractive_index_at_589_nm_by_polarisation": {"along a": 2.0, "along b": 1.98, "along c": 2.03}, "birefringence_at_long_wavelengths": 0.049, "birefringence_at_589_nm": 0.052, "abbe_number": 53, "onset_of_direct_absorption_at_1_per_μm_eV": 5.92, "onset_above_band_gap_eV": 0.07, "onset_of_direct_absorption_at_10_per_μm_eV": 6.05, "direct_absorption_at_589_nm_per_μm": 0, "efficiency_of_an_ideal_solar_cell_0.5_μm_thick_by_direct_absorption_percent": 0.0}, "structure": {"cell": {"a": 5.238, "b": 7.44, "c": 5.287}, "sites": [["Gd", "4e", 0, 0.25, 0.4908], ["Al", "4a", 0, 0, 0], ["O", "4e", 0, 0.25, 0.9221], ["O", "8g", 0.25, 0.0424, 0.25]], "relaxed_in": "r²SCAN", "starting_structure": "a guess, made by putting other elements into another crystal's structure, and relaxing or resizing it with learned potentials"}, "ground_state": {"method": "r²SCAN", "program": "our DFT code", "energy_above_hull_meV_per_atom": 10, "magnetic_order": "antiferromagnetic"}, "repeats": [{"of": "an absorption spectrum", "report": ["Optical spectrum by independent particles, in VASP with r²SCAN, on the structure that r²SCAN relaxed in our DFT code, without excitons, local fields, phonons or spin–orbit coupling. It takes from our DFT code what the highest bands add to ε₁. VASP's own direct gap at our DFT code's k-point is 4.40 eV, against 4.59 in our DFT code. VASP's spectrum is moved to the first run's gaps in HSE06, which weren't repeated here.", "It gives: Kane energy of the transition across the least direct gap, 0.11 eV; photon energy at which absorption reaches 1 per μm, 5.94 eV; height of the onset of absorption above the band gap, 0.09 eV; absorption coefficient at 589 nm, 0.00 per μm; spread of the onset of absorption between polarisations, 0.03 eV; refractive index at 589 nm, 1.99; birefringence at 589 nm, 0.050; electronic permittivity by independent particles, 3.86; Abbe number, 55.3; long-wave birefringence by independent particles, 0.048; limiting solar efficiency of a film 500 nm thick, 0.0%."]}], "notes_on_the_results": {"notes": ["Every transition is moved up by 1.30 eV, which makes the least direct gap 5.89 eV, as in HSE06. The band gap in HSE06 is 5.85 eV, and without phonons nothing is absorbed between the two.", "The transition across r²SCAN's least direct gap, at the zone-boundary point k = (0.5, 0, 0.5), is weak: its Kane energy 2|p|²/m is 0.12 eV, as a mean over polarisations (0.06 along a, 0.17 along b and 0.13 along c). That is summed over the 2 transitions within about 0.03 eV of the lowest. No transition at that point up to 3.0 eV higher has a mean Kane energy of 1 eV.", "The polarisations' onsets lie close together: their spread, from where one reaches 1 per μm to where all do, is 0.03 eV.", "Up to 13 eV, the mean ε₂, smoothed, has peaks of 1.5 at 6.3 eV and 6.3 at 9.7 eV.", "The onsets share the error of HSE06's gap. In our tests on crystals other than halides to which it gave 4 to 6 eV, HSE06 missed 14 measured band gaps by 0.4 eV on average, nearly always too narrow, and 28 edges of absorption by as much, either way.", "The remaining notes are on the crystal's structure and ground state.", "The crystal lies 10 meV per atom above another structure of this formula, a measured one (COD 2014561) in space group Pnma."]}, "run_times": {"this_property": ["Our DFT code, HSE06 single point with band energies (10 atoms, 48 k-points, bands at 6 k-points, spin-polarised): 18 s on 16 vCPUs (AMD EPYC).", "Our DFT code, r²SCAN single point with independent-particle optics, 2 runs (10 atoms, 7×7×7 k-mesh, spin-polarised): 86 s (1 k-point for the optics, 42 empty bands) and 8.4 min (50 empty bands) on 4 vCPUs (AMD EPYC).", "Together these used 44 vCPU-minutes."]}}